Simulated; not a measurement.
{"formula": "Ag2PtBr4", "space_group": "Cmce", "property": "orbital make-up of the electronic states", "method": {"name": "r²SCAN+rVV10, with Löwdin's projections of the states", "program": "our DFT code", "known_error": "In our tests on 61 crystals, our DFT code and VASP agreed within 0.05 eV on a centre and 1 point on a share nine times in ten, but another choice of orbitals often changes a share by 10 to 60% of itself, and typically moves a centre by 0.1 eV, or by 0.3 for an early metal's d and 0.7 for a metal's p."}, "notes": ["Our DFT code projects the states on free atoms' orbitals, made orthogonal by Löwdin's method, and our own script averages over energy, so counts and shares are approximate.", "A shell's centre is the mean energy of the middle 80% of its filled states, over all its element's atoms, and its marks are the means around their 10% and 90% points. Its count includes its share of the bonds, so a formally empty shell has one too.", "Energies are from the valence-band top, and states are counted down to −12 eV, or −17 for Br 4p. A shell may have gaps between its marks, so its centre is a mean and needn't be a level. Weight in a distant band can pull a mark far out, and the centre too.", "The shares of the highest filled and the lowest empty state are means over any states that are degenerate with them. Those within 0.3 eV can differ, since a flatter band nearby can outweigh that state.", "The rest of the states lies in shells that aren't named, such as most elements' outer s, or in no orbital, as between the atoms. Most metals' empty p shells aren't projected on, so their neighbours' counts and shares take in part of that weight.", "These states are calculated without spin–orbit coupling, which would split Br 4p and Pt 5d.", "The remaining notes are on the crystal's structure and ground state.", "r²SCAN+rVV10 puts Cu's and Ag's filled d levels too high, so such a compound's gap is typically 1 to 2 eV too narrow, and can close."], "values": {"filled_shells": {"Ag 4d": {"electrons_per_atom": 9.9, "centre_eV": -2.73, "lower_mark_eV": -4.2, "upper_mark_eV": -1.4}, "Pt 5d": {"electrons_per_atom": 8.8, "centre_eV": -2.22, "lower_mark_eV": -5.3, "upper_mark_eV": -0.6}, "Br 4p": {"electrons_per_atom": 5.4, "centre_eV": -3.4, "lower_mark_eV": -5.5, "upper_mark_eV": -0.9}}, "shares_within_0.3_eV_of_the_valence_band_top_percent": {"Br 4p": 54, "Ag 4d": 32, "Pt 5d": 14, "the rest": 1}, "shares_within_0.3_eV_of_the_conduction_band_bottom_percent": {"Br 4p": 48, "Pt 5d": 44, "Ag 4d": 1, "the rest": 7}, "shares_of_the_highest_filled_state_percent": {"Br 4p": 58, "Ag 4d": 34, "Pt 5d": 7, "the rest": 1}, "shares_of_the_lowest_empty_state_percent": {"Br 4p": 47, "Pt 5d": 45, "the rest": 8}}, "structure": {"cell": {"a": 10.503, "b": 8.354, "c": 8.345}, "sites": [["Ag", "8e", 0.25, 0.2253, 0.25], ["Pt", "4a", 0, 0, 0], ["Br", "8d", 0.2328, 0, 0], ["Br", "8f", 0, 0.1934, 0.7802]], "relaxed_in": "r²SCAN+rVV10", "starting_structure": "a calculated one, made by putting other elements into a structure from the Materials Project or the Crystallography Open Database and relaxing it with the learned potential PET-OMat"}, "ground_state": {"method": "r²SCAN+rVV10", "program": "our DFT code", "energy_above_hull_meV_per_atom": 41, "magnetic_order": "none"}, "run_times": {"this_property": ["Our DFT code, r²SCAN+rVV10 single point with density of states (14 atoms, 48 k-points, 567-point k-mesh for the density of states): 28 s on 16 vCPUs (Intel Xeon)."]}}